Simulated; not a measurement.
{"formula": "Na2CoAgH6", "space_group": "P-3m1", "property": "electric field gradients and quadrupole couplings", "method": {"name": "r²SCAN", "program": "dft", "known_error": "In our tests on 74 crystals, 83 quadrupole couplings of various elements lay typically 10% from the measured ones, and within 25% four times in five, though small ones can be far off."}, "notes": ["The gradients are for atoms at rest. Vzz is the tensor's principal value of largest size. A coupling is the size of eQVzz/h, for the isotope's tabulated quadrupole moment Q (Stone, IAEA, INDC(NDS)-0833, 2021).", "Our tests had no ²H.", "The remaining notes are on the crystal's structure and ground state.", "The gap in r²SCAN is typically 20 to 30% too narrow, by our tests.", "r²SCAN puts the magnetic metals Cr, Fe and Co too low in energy beside many of their compounds, so this crystal's energy above the hull may be too high."], "structure": {"cell": {"a": 5.038, "c": 5.09}, "sites": [["Na", "2d", "1/3", "2/3", 0.1636], ["Co", "1a", 0, 0, 0], ["Ag", "1b", 0, 0, 0.5], ["H", "6i", 0.1463, 0.8537, 0.8293]], "relaxed_in": "r²SCAN", "starting_structure": "a calculated one from the Alexandria database"}, "values": {"sites": {"Na": {"Vzz_1e21_V_per_m2": 1.24, "asymmetry": 0.0, "Vzz_axis": "along c", "isotope": "23Na", "quadrupole_coupling_size_MHz": 3.11, "highest_NQR_line_MHz": 1.56}, "Co": {"Vzz_1e21_V_per_m2": 2.74, "asymmetry": 0.0, "isotope": "59Co", "quadrupole_coupling_size_MHz": 27.8, "highest_NQR_line_MHz": 5.96}, "Ag": {"Vzz_1e21_V_per_m2": -21.1, "asymmetry": 0.0}, "H": {"Vzz_1e21_V_per_m2": 0.94, "asymmetry": 0.15, "isotope": "2H", "quadrupole_coupling_size_MHz": 0.065, "highest_NQR_line_MHz": 0.051}}}, "ground_state": {"method": "r²SCAN", "program": "dft", "energy_above_hull_meV_per_atom": 32, "magnetic_order": "none"}, "run_times": {"this_property": ["r²SCAN single point with electric field gradients (10 atoms, 486 k-points): 11 s on 4 vCPUs (Intel Xeon)."]}}